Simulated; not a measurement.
{"formula": "CeMoO4Cl", "space_group": "P2_1/c", "property": "relaxed structure and ground state", "method": {"name": "vdW-DF-cx", "program": "VASP 6.6.1", "in_general": "The crystal is relaxed with density functional theory in VASP, a plane-wave PAW code, using vdW-DF-cx, a nonlocal van der Waals functional, with spin. DFT starts from a learned potential's guess (PET-MAD or PET-OMat) where that lies near the starting structure, and from the starting structure too where the guess goes far. A few collinear magnetic orders are tried wherever a moment survives, and the relaxation keeps the starting symmetry unless such an order lowers it. All this is at 0 K, for perfectly ordered crystals, without zero-point energy, spin–orbit coupling or a Hubbard U. VASP gives the energies, forces and stresses, and our own optimiser moves the atoms and the cell, with the stress corrected for the finite cutoff.", "caveats": ["A partly filled f shell can have several states, which VASP didn't search, so this one may not be the lowest. We haven't tested this functional against measurements on such crystals.", "The ground state's runs didn't search the filling of the open d or f shell, so a state of lower energy, perhaps with a gap, may have been missed."]}, "notes": ["Ce's 4f electrons are in the valence. Functionals often place such levels poorly, and we haven't tested vdW-DF-cx on them.", "A partly filled f shell can have several states, which VASP didn't search, so this one may not be the lowest. We haven't tested this functional against measurements on such crystals."], "values": {"volume_Å3_per_atom": 15.06, "density_g_per_cm3": 5.28, "formation_energy_eV_per_atom": -2.553, "band_gap_eV": 0.0, "magnetic_order": "ferromagnetic", "net_spin_moment_μB_per_formula_unit": 0.76, "largest_atomic_spin_moment_μB": 0.62}, "structure": {"cell": {"a": 9.577, "b": 5.83, "c": 7.555, "beta": 90.1}, "sites": [["Ce", "4e", 0.2105, 0.1858, 0.1234], ["Mo", "4e", 0.3538, 0.7495, 0.879], ["O", "4e", 0.2595, 0.0246, 0.4113], ["O", "4e", 0.2639, 0.0237, 0.8359], ["O", "4e", 0.3366, 0.6787, 0.6255], ["O", "4e", 0.4642, 0.243, 0.6245], ["Cl", "4e", 0.0213, 0.7352, 0.6265]], "relaxed_in": "vdW-DF-cx", "starting_structure": "a measured one from the Crystallography Open Database", "before_relaxation": {"space_group": "Pc", "cell": {"a": 9.551, "b": 5.793, "c": 7.95, "beta": 90.01}, "sites": [["Ce", "2a", 0, 0.0497, 0], ["Ce", "2a", 0.414, 0.4504, 0.2494], ["Mo", "2a", 0.5642, 0.002, 0.0349], ["Mo", "2a", 0.8492, 0.4941, 0.7833], ["O", "2a", 0.4694, 0.2714, 0.5238], ["O", "2a", 0.4751, 0.2634, 0.9682], ["O", "2a", 0.5465, 0.0702, 0.2514], ["O", "2a", 0.6711, 0.4984, 0.2404], ["O", "2a", 0.7446, 0.0269, 0.5009], ["O", "2a", 0.8568, 0.4391, 0.0015], ["O", "2a", 0.9351, 0.2304, 0.2746], ["O", "2a", 0.9403, 0.239, 0.7199], ["Cl", "2a", 0.1822, 0.4896, 0.9986], ["Cl", "2a", 0.2301, 0.0092, 0.2474]]}}, "measured": ["The calculation began from the structure of COD 7714750 (Jiao et al., Dalton Transactions, 2023, doi:10.1039/d3dt03640e)."], "notes_on_the_results": {"notes": ["Relaxed CeMoO₄Cl: space group P2_1/c, 28 atoms in the primitive cell, 15.06 Å³ per atom, 5.28 g/cm³", "The crystal began in space group Pc with 28 atoms in the primitive cell, and ended within 0.03 Å of this higher symmetry.", "Neighbours: Ce has 6 O at 2.38 to 2.47 Å and 3 Cl (1 at 2.93, 1 at 2.95 and 1 at 3.05 Å) [1 more Cl at 3.83 Å]. Mo has 5 O at 1.74 to 1.97 Å [MoO₅ trigonal bipyramid]. O1 and O2 have 1 Mo at 1.84 to 1.85 Å and 2 Ce at 2.38 to 2.42 Å. O3 has 2 Mo at 1.92 and 1.97 Å (153° apart) and 1 Ce at 2.44 Å. O4 has 1 Mo at 1.74 Å and 1 Ce at 2.47 Å. Cl has 3 Ce (1 at 2.93, 1 at 2.95 and 1 at 3.05 Å). The shortest Ce–Mo distance is 3.43 Å, Mo–Mo 3.78 Å and Ce–Ce 3.85 Å.", "DFT ends in this structure both from the starting structure and from a learned potential's guess.", "Formation energy: −2.553 eV per atom, from fcc Ce (space group Fm-3m), bcc Mo (space group Im-3m), O₂ molecules and Cl₂ molecules.", "Magnetism: undecided, since a search that included doubled cells couldn't be completed, and an order in one may lie lower. The results here are for the lowest order that was found without doubling the cell, which is ferromagnetic, with a net moment of 0.76 μB per formula unit (μ₀M = 0.084 T). The moments within atomic spheres, whose radii are about 0.4 of each atom's shortest bond and so grow with it, are Ce 0.62, Mo 0.05 μB.", "This is the lowest state found from six collinear starts. On the structure relaxed from parallel spins, rougher runs with fewer k-points give the states these energies in meV per Ce, by the share of Ce–Ce pairs that are opposed: parallel, 0; all at 3.85 Å and none at 4.93 Å, +2.4; all at 3.85 Å and all at 4.93 Å, +2.4; none at 3.85 Å and all at 4.93 Å, +3.7. With each relaxed and with the full k-points, the best other state lies 7.2 meV per Ce higher. The list leaves out the state without moments, which lies at +40.", "Band gap (vdW-DF-cx): none, so it is a metal. Its Fermi level lies about 0.5 eV above a gap of about 1.5 eV, with 4 electrons between them for every 28 atoms. The density of states at the Fermi level, averaged over about 0.1 eV, is 1.07 per eV per atom. Its spin polarisation is 83%, in favour of the majority spin. It isn't a half-metal: the minority spin has a gap of 1.70 eV, but the Fermi level lies 0.26 eV above it."]}, "run_times": {"this_calculation": ["The learned potential PET-MAD, first guess at the structure, which DFT may not use (28 atoms): 16 s on 4 vCPUs (AMD EPYC).", "VASP, vdW-DF-cx single point, 10 runs: from 2.8 min (28 atoms, 36 k-points, light settings) to 2.8 h (56 atoms, 72 k-points, spin-polarised) on 32 vCPUs, summing to 5.4 h.", "The learned potential PET-OMat, finite-difference Hessian to precondition DFT's relaxation, 10 runs: from 11 s to 23 s (both of those: 28 atoms) on 4 vCPUs, summing to 2.5 min.", "VASP, vdW-DF-cx relaxation, 9 runs (28 atoms): from 33 min (120 k-points, 5 steps) to 9.9 h (48 k-points, spin-polarised, 12 steps) on 32 vCPUs, summing to 49 h.", "VASP, vdW-DF-cx relaxation, unfinished, 2 runs (spin-polarised): 10 h (56 atoms, 24 k-points) and 10 h (28 atoms, 144 k-points) on 32 vCPUs (AMD EPYC).", "VASP, vdW-DF-cx single point with band energies (28 atoms, 120 k-points, bands at 101 k-points, spin-polarised): 56 min on 32 vCPUs (AMD EPYC).", "Together these used 2421 vCPU-hours."]}}